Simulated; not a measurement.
{"formula": "InRhIrO6", "space_group": "P-31c", "property": "Bader charges", "method": {"name": "r²SCAN, with Bader's analysis of the density", "program": "our DFT code", "known_error": "In our tests on over 100 crystals, our DFT code's and VASP's mean charges of an element differed by 0.01 e in the median, and by about 0.3 e at most, in perchlorates, where our DFT code's match a calculation with all the electrons."}, "notes": ["A Bader charge is not an oxidation state: in a salt it's usually smaller, and in an alloy it also counts how the atoms share the space.", "Our own script averages the atoms' charges, and gives any maximum of the density on a bond between two like atoms of a non-metal or metalloid to those atoms.", "Electrons between the atoms, as in an electride, count as an atom's unless the density has a maximum there.", "The values leave out spin–orbit coupling.", "The remaining notes are on the crystal's structure and ground state.", "Without a U, r²SCAN can turn an insulating oxide or halide with moments into a metal.", "The magnetic orders were compared without spin–orbit coupling, which is strong on Rh and Ir, and can change which is lowest.", "r²SCAN can give a metal moments that are too large, or that the real one lacks, and can choose the wrong order."], "caution": "The crystal's structure or ground state is in some doubt; see the notes after the results.", "values": {"mean_charges_e": {"In": 2.04, "Rh": 1.61, "Ir": 2.11, "O": -0.96}, "mean_basin_volumes_Å3": {"In": 12.0, "Rh": 10.9, "Ir": 11.0, "O": 11.7}}, "structure": {"cell": {"a": 5.118, "c": 9.149}, "sites": [["In", "2b", 0, 0, 0], ["Rh", "2c", "1/3", "2/3", 0.25], ["Ir", "2d", "2/3", "1/3", 0.25], ["O", "12i", 0.0057, 0.3571, 0.6332]], "relaxed_in": "r²SCAN", "starting_structure": "a calculated one from the Alexandria database"}, "ground_state": {"method": "r²SCAN", "program": "our DFT code", "energy_above_hull_meV_per_atom": 100, "magnetic_order": "ferromagnetic", "kind_of_order_is_decided_in_this_method": false}, "notes_on_the_results": {"notes": ["The remaining notes are on the crystal's structure and ground state.", "The magnetic order is undecided, since the lowest states are too close to rank with confidence.", "The Rh and Ir ions lie on a symmetry axis and, by a rough count from the net moment, may have their d level partly filled, and no run started from a Jahn–Teller distortion that alternates from ion to ion. So r²SCAN could have missed a gap that needs such a distortion, or an order of the orbitals or charges."]}, "run_times": {"this_property": ["Our DFT code, r²SCAN single point with Bader charges (18 atoms, 600 k-points, spin-polarised): 21 s on 16 vCPUs (AMD EPYC)."]}}